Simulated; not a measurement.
{"formula": "Ge7Si9", "space_group": "Pm", "property": "dielectric response", "method": {"name": "r²SCAN perturbation theory, at 0 K", "program": "dft", "known_error": "In our tests against measurements, in r²SCAN, electronic permittivities of main-group and closed-shell compounds were typically 4% too high (65 crystals), and static ones under 20 were 4% off (85, mostly measured at room temperature)."}, "notes": ["In our tests on crystals that have gaps under 1.5 eV and no Pb or Bi, the electronic permittivity was up to 40% off.", "The indices and the reflectance, at normal incidence, hold well below the gap and above the vibrations, and the polarisability is by Clausius and Mossotti's relation. A single permittivity is a mean over directions, and the single index and the reflectance follow from the mean electronic permittivity. The principal indices are listed lowest first, and the birefringence is their spread.", "Tensors have x along a and y in the plane of a and b, and a Born tensor is that of the atom at its site's listed position, with a row for each direction of the field. An element's sites are numbered in the structure's order.", "The listed frequencies are harmonic, at Γ and transverse, with each degenerate set given once. Stability away from Γ wasn't calculated.", "The static permittivity is for a cell that keeps its shape, so it leaves out any part from a piezoelectric strain."], "caution": "Some of these results are doubtful; see the notes after them.", "structure": {"cell": {"a": 11.069, "b": 3.915, "c": 15.656, "beta": 90}, "sites": [["Ge", "1a", 0, 0, 0], ["Ge", "1a", 0.0033, 0, 0.4967], ["Ge", "1a", 0.0076, 0, 0.2487], ["Ge", "1a", 0.1261, 0, 0.6267], ["Ge", "1a", 0.1308, 0, 0.8733], ["Ge", "1a", 0.4998, 0, 0.4986], ["Ge", "1a", 0.6266, 0, 0.6267], ["Ge", "1a", 0.6306, 0, 0.3724], ["Ge", "1b", 0.253, 0.5, 0.1226], ["Ge", "1b", 0.2568, 0.5, 0.6262], ["Ge", "1b", 0.3813, 0.5, 0.2502], ["Ge", "1b", 0.3837, 0.5, 0.9964], ["Ge", "1b", 0.7574, 0.5, 0.625], ["Ge", "1b", 0.8768, 0.5, 0.2483], ["Si", "1a", 0.1286, 0, 0.1228], ["Si", "1a", 0.1329, 0, 0.3737], ["Si", "1a", 0.5038, 0, 0.7532], ["Si", "1a", 0.5066, 0, 0.2467], ["Si", "1a", 0.5094, 0, 0.9981], ["Si", "1a", 0.6292, 0, 0.123], ["Si", "1a", 0.6314, 0, 0.8745], ["Si", "1a", 1.0005, 0, 0.7511], ["Si", "1b", 0.2536, 0.5, 0.3751], ["Si", "1b", 0.2565, 0.5, 0.8725], ["Si", "1b", 0.3753, 0.5, 0.4983], ["Si", "1b", 0.3824, 0.5, 0.7516], ["Si", "1b", 0.751, 0.5, 0.1225], ["Si", "1b", 0.7534, 0.5, 0.874], ["Si", "1b", 0.7551, 0.5, 0.3749], ["Si", "1b", 0.8739, 0.5, 0.9989], ["Si", "1b", 0.8781, 0.5, 0.4972], ["Si", "1b", 0.8799, 0.5, 0.7521]], "relaxed_in": "r²SCAN", "starting_structure": "a calculated one from the Open Quantum Materials Database"}, "values": {"static_permittivity": 13.1, "electronic_permittivity": 13.1, "ionic_permittivity": 0.02, "refractive_index": 3.61, "principal_refractive_indices": [3.61, 3.612, 3.619], "birefringence": 0.008, "reflectance_below_the_gap": 0.321, "electronic_polarisability_Å3_per_formula_unit": 64.8, "static_permittivity_tensor": [[13.1, 0, 0], [0, 13.1, 0], [0, 0, 13.1]], "electronic_permittivity_tensor": [[13.1, 0, 0], [0, 13.0, 0], [0, 0, 13.1]], "born_charges_e": [{"site": "Ge1", "mean": 0.02, "tensor": [[0.02, 0, -0.06], [0, -0.04, 0], [-0.11, 0, 0.1]]}, {"site": "Ge2", "mean": -0.01, "tensor": [[0.01, 0, 0.12], [0, -0.07, 0], [0.04, 0, 0.04]]}, {"site": "Ge3", "mean": 0.01, "tensor": [[0.03, 0, 0.01], [0, 0.09, 0], [0.03, 0, -0.1]]}, {"site": "Ge4", "mean": 0.14, "tensor": [[0.18, 0, 0.18], [0, 0.18, 0], [0.03, 0, 0.06]]}, {"site": "Ge5", "mean": 0.02, "tensor": [[0.01, 0, -0.08], [0, -0.05, 0], [-0.05, 0, 0.09]]}, {"site": "Ge6", "mean": 0.06, "tensor": [[0.06, 0, 0.04], [0, -0.07, 0], [-0.01, 0, 0.2]]}, {"site": "Ge7", "mean": 0.15, "tensor": [[0.19, 0, 0.05], [0, 0.17, 0], [0.11, 0, 0.09]]}, {"site": "Ge8", "mean": -0.01, "tensor": [[0.01, 0, 0], [0, -0.07, 0], [-0.12, 0, 0.02]]}, {"site": "Ge9", "mean": 0.07, "tensor": [[0.06, 0, 0.06], [0, -0.03, 0], [-0.04, 0, 0.19]]}, {"site": "Ge10", "mean": 0.03, "tensor": [[0, 0, -0.13], [0, 0.11, 0], [0.07, 0, -0.03]]}, {"site": "Ge11", "mean": 0.03, "tensor": [[0.05, 0, 0.02], [0, -0.04, 0], [0.09, 0, 0.09]]}, {"site": "Ge12", "mean": 0.01, "tensor": [[0.03, 0, -0.08], [0, -0.05, 0], [-0.07, 0, 0.07]]}, {"site": "Ge13", "mean": 0.04, "tensor": [[0.02, 0, -0.01], [0, 0.12, 0], [0.01, 0, -0.03]]}, {"site": "Ge14", "mean": 0.08, "tensor": [[0.07, 0, -0.02], [0, 0.16, 0], [0.01, 0, 0.02]]}, {"site": "Si1", "mean": 0.01, "tensor": [[0, 0, -0.1], [0, 0.03, 0], [0.09, 0, -0.01]]}, {"site": "Si2", "mean": -0.02, "tensor": [[-0.03, 0, 0.02], [0, -0.1, 0], [-0.03, 0, 0.06]]}, {"site": "Si3", "mean": -0.06, "tensor": [[-0.04, 0, -0.11], [0, -0.07, 0], [-0.05, 0, -0.05]]}, {"site": "Si4", "mean": 0.03, "tensor": [[0.05, 0, 0.01], [0, 0.09, 0], [0.14, 0, -0.04]]}, {"site": "Si5", "mean": 0.0, "tensor": [[-0.01, 0, 0.08], [0, 0.09, 0], [-0.03, 0, -0.09]]}, {"site": "Si6", "mean": -0.12, "tensor": [[-0.12, 0, 0], [0, -0.09, 0], [-0.04, 0, -0.14]]}, {"site": "Si7", "mean": -0.07, "tensor": [[-0.08, 0, -0.07], [0, -0.08, 0], [0.07, 0, -0.06]]}, {"site": "Si8", "mean": -0.04, "tensor": [[-0.05, 0, -0.11], [0, -0.12, 0], [0.06, 0, 0.04]]}, {"site": "Si9", "mean": -0.09, "tensor": [[-0.09, 0, 0], [0, -0.08, 0], [-0.13, 0, -0.09]]}, {"site": "Si10", "mean": 0.02, "tensor": [[0.04, 0, 0.06], [0, 0.08, 0], [0.1, 0, -0.05]]}, {"site": "Si11", "mean": -0.04, "tensor": [[-0.04, 0, -0.11], [0, 0.03, 0], [-0.02, 0, -0.11]]}, {"site": "Si12", "mean": -0.07, "tensor": [[-0.11, 0, 0.16], [0, -0.12, 0], [-0.03, 0, 0.01]]}, {"site": "Si13", "mean": -0.01, "tensor": [[-0.02, 0, 0.05], [0, -0.07, 0], [0.07, 0, 0.05]]}, {"site": "Si14", "mean": -0.07, "tensor": [[-0.05, 0, 0.04], [0, -0.06, 0], [-0.03, 0, -0.08]]}, {"site": "Si15", "mean": -0.03, "tensor": [[-0.04, 0, -0.06], [0, 0.01, 0], [-0.07, 0, -0.06]]}, {"site": "Si16", "mean": 0.0, "tensor": [[0.01, 0, 0.04], [0, 0.1, 0], [-0.01, 0, -0.11]]}, {"site": "Si17", "mean": -0.01, "tensor": [[-0.02, 0, -0.16], [0, 0.04, 0], [-0.04, 0, -0.04]]}, {"site": "Si18", "mean": -0.06, "tensor": [[-0.09, 0, 0.13], [0, -0.07, 0], [0, 0, -0.01]]}], "infrared_active_frequencies_cm-1": [63, 69, 72, 79, 80, 83, 83, 89, 90, 91, 92, 95, 96, 97, 100, 102, 104, 107, 115, 117, 118, 120, 124, 129, 131, 135, 140, 146, 146, 150, 166, 176, 179, 189, 198, 208, 217, 221, 230, 233, 250, 257, 265, 267, 272, 282, 282, 283, 285, 286, 287, 298, 311, 328, 328, 338, 356, 376, 383, 384, 385, 386, 388, 390, 391, 393, 395, 398, 398, 399, 400, 403, 406, 407, 409, 411, 426, 437, 439, 449, 457, 462, 466, 470, 470, 476, 477, 479, 480, 481, 487, 487, 492], "permittivity_that_each_adds": [0.0, 0.0, 0.0, 0.0, 0.0, 0.0, 0.0, 0.0, 0.0, 0.0, 0.0, 0.0, 0.0, 0.0, 0.0, 0.0, 0.0, 0.0, 0.0, 0.0, 0.0, 0.0, 0.0, 0.0, 0.0, 0.0, 0.0, 0.0, 0.0, 0.0, 0.0, 0.0, 0.0, 0.0, 0.0, 0.0, 0.0, 0.0, 0.0, 0.0, 0.0, 0.0, 0.0, 0.0, 0.0, 0.0, 0.0, 0.0, 0.0, 0.0, 0.0, 0.0, 0.0, 0.0, 0.0, 0.0, 0.0, 0.0, 0.0, 0.0, 0.0, 0.0, 0.0, 0.0, 0.0, 0.0, 0.0, 0.0, 0.0, 0.0, 0.0, 0.0, 0.0, 0.0, 0.0, 0.0, 0.0, 0.0, 0.0, 0.0, 0.0, 0.0, 0.0, 0.0, 0.0, 0.0, 0.0, 0.0, 0.0, 0.0, 0.0, 0.0, 0.0], "other_optical_frequencies_cm-1": [], "highest_polar_longitudinal_frequency_cm-1": 492}, "ground_state": {"method": "r²SCAN", "program": "dft", "energy_above_hull_meV_per_atom": 9, "magnetic_order": "none"}, "notes_on_the_results": {"notes": ["The k-mesh may be coarse for the vibrations. It wasn't refined further, since a small error in their forces would change the static permittivity by under 4%.", "The least direct gap is only 0.83 eV in r²SCAN, whose gaps are usually too narrow, so the electronic permittivity and the figures that grow with it may be too large. In our tests r²SCAN's ε∞ was 7% above measurement in GaAs, but 29% in Cu₂O, whose band edge has d states.", "The lowest optical vibration's kinetic energy is 87% Ge and 13% Si, and the highest one's 99% Si.", "The remaining notes are on the crystal's structure and ground state.", "At its size, the gap in r²SCAN is typically 20 to 40% too narrow, by our tests, and can be under half the real one."]}, "run_times": {"this_property": ["r²SCAN DFPT Γ-point phonons, permittivity and Born charges with their ground state (32 atoms, 36 k-points, 144-point k-mesh for the field's response in a reduced basis): 2.4 h on 16 vCPUs (Intel Xeon).", "r²SCAN DFPT permittivity and Born charges with their ground state (32 atoms, 162 k-points, 384-point k-mesh for the density and further k-points of its own for the field's response): 10 min on 32 vCPUs (Intel Xeon).", "Together these used 45 vCPU-hours."]}}